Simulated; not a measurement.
{"formula": "Ca3Ni6GaB2", "space_group": "R-3m", "property": "barrier to an atom's migration", "of": {"atom": "Ni", "mechanism": "interstitial", "path": "the easiest"}, "method": {"name": "a search for hops in the learned potential PET-MAD, which gave no path to be calculated in r²SCAN", "program": "UPET 0.3.1 and ASE 3.30", "known_error": "For self-interstitials in our tests, plain r²SCAN was within 0.06 eV of the measured barrier in four pure metals, and 0.8 eV above it in platinum."}, "notes": ["The search ran in the learned potential PET-MAD, in a supercell of 48 atoms that repeats every 9.2 Å, with the crystal's lattice held. The interstitial and its saddles were then relaxed again in a cell of 288 atoms (15.2 Å), whose energies are given.", "Within one search, any second potential only recalculates the energies, with no atom moved, and its figures aren't given here."], "caution": "Some of these results are doubtful; see the notes after them.", "values": {"barrier_eV": null}, "structure": {"cell": {"a": 5.208, "c": 20.917}, "sites": [["Ca", "3a", 0, 0, 0], ["Ca", "6c", 0, 0, 0.144], ["Ni", "18h", 0.1642, 0.8358, 0.3974], ["Ga", "3b", 0, 0, 0.5], ["B", "6c", 0, 0, 0.3306]], "relaxed_in": "r²SCAN", "starting_structure": "a guess, made by putting other elements into another crystal's structure, and relaxing or resizing it with learned potentials"}, "ground_state": {"method": "r²SCAN", "program": "dft", "energy_above_hull_meV_per_atom": 0, "magnetic_order": "none"}, "notes_on_the_results": {"notes": ["No barrier is given, since in the learned potential PET-MAD the extra Ni takes a site of B and pushes that atom out, which would then move on in its place.", "The interstitial can rest in several forms. The lowest turned up only along one of the paths, and is at (0.33, 0.67, 0.33), with 1 B at 1.85 Å and 6 Ni at 2.28 to 2.43 Å (1 atom of B has moved 1.8 Å). Form A, which is 0.65 eV higher, is at (0.00, 0.50, 0.20), with 1 Ga at 2.14 Å, 1 Ca at 2.22 Å and 2 Ni at 2.29 Å. Form B, which is 0.80 eV higher, is at (0.33, 0.17, 0.17), with 2 Ca at 2.21 Å, 2 Ga at 2.47 Å and 4 Ni at 2.55 Å. Form C, which is 0.85 eV higher, is at (0.35, 0.02, 0.33), with 2 B at 1.92 Å, 4 Ni at 2.18 to 2.52 Å and 1 Ca at 2.26 Å. Form D, which is 0.84 eV higher, is at (0.47, 0.24, 0.12), with 2 Ni at 2.17 Å and 2 Ca at 2.24 to 2.47 Å.", "Energies are counted from the interstitial's lowest form. The interstitial's lowest hops are one from form D to form D, of 1.51 Å along a, with its saddle at 0.84 eV; one from form A to form A, of 1.93 Å, at 0.85 eV; one from form B to form D, of 1.10 Å, at 0.88 eV; one from form A to form B, of 1.60 Å, at 0.90 eV (0.72 in the smaller cell); one from form B to form C, in which 2 atoms move together, by 2.62 and 1.65 Å, at 0.96 eV. Of 35 candidate hops, 20 were followed to a saddle, and 10 of those proved to be several hops in a row. The search dropped 7 of the 35 beforehand, for lying over about 5 eV halfway or for sliding to another resting place.", "As the potential relaxes them, without DFT, the hops that it followed to a saddle cross the crystal in the ab plane at 0.88 eV, which fails a check and may be far off. That figure doesn't count as a value. Every barrier, place, length and energy here, but the perfect crystal's, comes from structures that the learned potential relaxed and DFT didn't."]}, "run_times": {"this_property": ["The learned potential PET-MAD, relaxations and nudged elastic bands for an interstitial's hops, then single points of the smaller cell in PET-OMat (49 atoms, at least 20 paths, minima and saddles relaxed again with 289 atoms): 29 min on 16 vCPUs (AMD EPYC)."]}}